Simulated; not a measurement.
{"formula": "HfRuRhZn", "space_group": "Pmmm", "property": "Bader charges", "method": {"name": "r²SCAN, with Bader's analysis of the density", "program": "our DFT code", "known_error": "In our tests on over 100 crystals, our DFT code's and VASP's mean charges of an element differed by 0.01 e in the median, and by about 0.3 e at most, in perchlorates, where our DFT code's match a calculation with all the electrons."}, "notes": ["A Bader charge is not an oxidation state: in a salt it's usually smaller, and in an alloy it also counts how the atoms share the space.", "Our own script averages the atoms' charges, and gives any maximum of the density on a bond between two like atoms of a non-metal or metalloid to those atoms.", "Electrons between the atoms, as in an electride, count as an atom's unless the density has a maximum there.", "The values leave out spin–orbit coupling."], "structure": {"cell": {"a": 3.309, "b": 4.256, "c": 4.264}, "sites": [["Hf", "1a", 0, 0, 0], ["Ru", "1f", 0.5, 0.5, 0], ["Rh", "1d", 0.5, 0, 0.5], ["Zn", "1g", 0, 0.5, 0.5]], "relaxed_in": "r²SCAN", "starting_structure": "a calculated one from the Alexandria database"}, "values": {"mean_charges_e": {"Hf": 1.65, "Ru": -0.89, "Rh": -0.99, "Zn": 0.22}, "mean_basin_volumes_Å3": {"Hf": 12.1, "Ru": 18.1, "Rh": 18.0, "Zn": 11.9}}, "ground_state": {"method": "r²SCAN", "program": "our DFT code", "energy_above_hull_meV_per_atom": 48, "magnetic_order": "none"}, "run_times": {"this_property": ["Our DFT code, r²SCAN single point with Bader charges (4 atoms, 3,388 k-points): 39 s on 4 vCPUs (AMD EPYC)."]}}